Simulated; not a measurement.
{"formula": "VBrCl2", "space_group": "P-1", "property": "electric field gradients and quadrupole couplings", "method": {"name": "r²SCAN+U+rVV10 (U = 1 eV on V)", "program": "dft", "known_error": "In our tests on 74 crystals, none a known magnet or with a U, 83 quadrupole couplings lay typically 10% from the measured ones, but small ones can be far off, and in four salts with nearly degenerate d orbitals Fe's Mössbauer splittings were mostly 1.6 to 3 times too large."}, "notes": ["The gradients are for atoms at rest. Vzz is the tensor's principal value of largest size. A coupling is the size of eQVzz/h, for the isotope's tabulated quadrupole moment Q (Stone, IAEA, INDC(NDS)-0833, 2021). A site's number counts its element's sites in the structure's order.", "The gradients are those of the magnetic state, whose order, uneven filling of the orbitals or slight distortion can give a site a gradient or an asymmetry that the structure's symmetry forbids. Where it makes a site's atoms differ, the largest is given. An NQR line leaves out the hyperfine field of that order, which would split it.", "The remaining notes are on the crystal's structure and ground state.", "In our tests on five chlorides and bromides, the gap in r²SCAN with a U was up to 1.5 eV too narrow.", "r²SCAN+U+rVV10 can choose the wrong magnetic order, or give one to a crystal that really has none.", "With a U, an order of the d orbitals can distort a crystal far more than it really does."], "caution": "The crystal's structure or ground state is in some doubt; see the notes after the results.", "structure": {"cell": {"a": 6, "b": 6.212, "c": 6.215, "alpha": 61.7, "beta": 89.79, "gamma": 88.79}, "sites": [["V", "1a", 0, 0, 0], ["V", "1d", 0.5, 0, 0], ["Br", "2i", 0.2459, 0.6787, 0.321], ["Cl", "2i", 0.2442, 0.2927, 0.0109], ["Cl", "2i", 0.2604, 0.9884, 0.7071]], "relaxed_in": "r²SCAN+U+rVV10 (U = 1 eV on V)", "starting_structure": "a calculated one from the Open Quantum Materials Database"}, "values": {"sites": {"V1": {"Vzz_1e21_V_per_m2": -7.49, "asymmetry": 0.63, "isotope": "51V", "quadrupole_coupling_size_MHz": 9.42, "highest_NQR_line_MHz": 1.93}, "V2": {"Vzz_1e21_V_per_m2": -6.87, "asymmetry": 0.72, "isotope": "51V", "quadrupole_coupling_size_MHz": 8.64, "highest_NQR_line_MHz": 1.75}, "Br": {"Vzz_1e21_V_per_m2": -20.8, "asymmetry": 0.45, "isotope": "79Br", "quadrupole_coupling_size_MHz": 155, "highest_NQR_line_MHz": 80.2}, "Cl1": {"Vzz_1e21_V_per_m2": -9.46, "asymmetry": 0.2, "Vzz_axis": "at 88° to its shortest bond (to V)", "isotope": "35Cl", "quadrupole_coupling_size_MHz": 18.7, "highest_NQR_line_MHz": 9.41}, "Cl2": {"Vzz_1e21_V_per_m2": -9.31, "asymmetry": 0.23, "Vzz_axis": "at 90° to its shortest bond (to V)", "isotope": "35Cl", "quadrupole_coupling_size_MHz": 18.4, "highest_NQR_line_MHz": 9.27}}}, "ground_state": {"method": "r²SCAN+U+rVV10", "program": "dft", "energy_above_hull_meV_per_atom": 38, "magnetic_order": "antiferromagnetic"}, "notes_on_the_results": {"notes": ["By Löwdin's projections, Cl1's p orbital along the axis of Vzz holds 1.90 electrons, and the two across it 1.75 each on average; Cl2's p orbital along the axis of Vzz holds 1.90 electrons, and the two across it 1.76 each on average. These counts move charge from anions to cations, so they compare only between sites with like neighbours, and to about 0.03 electron. In our tests an imbalance of under 0.2 electron followed the gradient poorly.", "The remaining notes are on the crystal's structure and ground state.", "The crystal's relaxation began in space group Cmcm with 8 atoms in the primitive cell, and didn't keep that symmetry.", "The electrons with a U may settle in several states, and this is the lowest that a search found in this cell."]}, "run_times": {"this_property": ["r²SCAN+U+rVV10 single point with electric field gradients (16 atoms, 96 k-points, spin-polarised): 25 s on 16 vCPUs (AMD EPYC).", "r²SCAN+U+rVV10 single point (16 atoms, 96 k-points, spin-polarised): 36 s on 16 vCPUs (AMD EPYC).", "Together these used 16 vCPU-minutes."]}}